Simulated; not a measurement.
{"formula": "Au2Zn3", "space_group": "P-3m1", "property": "Mössbauer parameters", "of": {"nucleus": "197Au"}, "method": {"name": "r²SCAN", "program": "dft", "known_error": "Those of linear gold(I) were 11 to 38% too small, and those of square-planar gold(III) up to 1.9 mm/s off, most of all where the measured one is near zero."}, "notes": ["Spin–orbit coupling is left out, which can move the gradients at and beside Au. In our tests it moved some heavy elements' by next to nothing, and Bi's in Bi₂Se₃ by over half.", "The line was fitted to shifts from −1.47 to +2.45 mm/s, so one outside that range may be further off."], "structure": {"cell": {"a": 4.307, "c": 5.346}, "sites": [["Au", "2d", "1/3", "2/3", 0.1663], ["Zn", "1a", 0, 0, 0], ["Zn", "2d", "1/3", "2/3", 0.6429]], "relaxed_in": "r²SCAN", "starting_structure": "a calculated one from the Alexandria database"}, "values": {"sites": {"Au": {"isomer_shift_mm_per_s": null, "quadrupole_splitting_mm_per_s": -0.78, "Vzz_1e21_V_per_m2": -7.33, "asymmetry": 0, "Vzz_axis": "along c (towards a neighbouring Zn)"}}}, "ground_state": {"method": "r²SCAN", "program": "dft", "energy_above_hull_meV_per_atom": 0, "magnetic_order": "none"}, "notes_on_the_results": {"notes": ["The parameters are for atoms at rest. Velocities are for the γ ray of 77.3 keV. The splitting has the sign of eQVzz, for the ground level's tabulated quadrupole moment Q of +547 mb (Stone, IAEA, INDC(NDS)-0833, 2021).", "At Au the isomer shift comes out as +3.52 mm/s.", "At Au, a coarser mesh of k-points changes the quadrupole splitting by 0.08 mm/s.", "By Löwdin's projections in the DFT code, Au's d orbitals hold 9.78 electrons, and dxy + dx²−y² − (dxz + dyz)/2 − dz² is +0.01, with z along the axis of Vzz. These counts move charge from anions to cations, so they compare only between sites with like neighbours, and to about 0.03 electron. A positive imbalance makes Vzz more positive, but uneven p orbitals, which aren't counted, often outweigh it.", "The isomer shift is against a source in Pt, from the density at the nucleus by a straight line that is fitted to the measured shifts of 12 sites. It misses those by nearly a fifth of their range, so the shift isn't given as a value."]}, "run_times": {"this_property": ["r²SCAN single point with electric field gradients (5 atoms, 5,445 k-points): 65 s on 4 vCPUs (Intel Xeon).", "r²SCAN single point with electric field gradients on a coarser k-mesh as a check (5 atoms, 2,304 k-points): 17 s on 4 vCPUs (Intel Xeon).", "r²SCAN single point (5 atoms, 1,152 k-points): 12 s on 4 vCPUs (AMD EPYC).", "Together these used 6.3 vCPU-minutes."]}}